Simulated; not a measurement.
{"formula": "Mg3WO6", "space_group": "P2_1/c", "property": "band gap under pressure", "method": {"name": "r²SCAN, from cells of slightly less and more volume with the shape and atoms relaxed, at 0 K", "program": "dft", "known_error": "In our tests of r²SCAN on nine mostly stiff crystals without moments, the gap's dE/d ln V was on average 1.0 eV from the measured one and its dE/dP 7 meV per GPa, though a soft crystal's error per GPa can be many times that."}, "notes": ["The slopes leave out spin–orbit coupling, which can change them.", "The remaining notes are on the crystal's structure and ground state.", "In a wide-gap oxide of Ti, V, Nb, Ta, Mo or W, the gap in r²SCAN is typically 0 to 15% below the measured edge of absorption, by our tests."], "caution": "The crystal's structure or ground state is in some doubt; see the notes after the results.", "values": {"gap_slope_with_pressure_meV_per_GPa": 11.5, "gap_slope_with_log_volume_eV": -1.76, "least_direct_gap_slope_with_log_volume_eV": -1.08, "hydrostatic_bulk_modulus_GPa": 153}, "structure": {"cell": {"a": 5.095, "b": 5.3, "c": 9.093, "beta": 123.81}, "sites": [["Mg", "2a", 0, 0, 0], ["Mg", "4e", 0.2287, 0.0527, 0.7363], ["W", "2d", 0.5, 0, 0.5], ["O", "4e", 0.1316, 0.1764, 0.4456], ["O", "4e", 0.2507, 0.6978, 0.4172], ["O", "4e", 0.3925, 0.074, 0.2636]], "relaxed_in": "r²SCAN", "starting_structure": "a calculated one from the Materials Project"}, "ground_state": {"method": "r²SCAN", "program": "dft", "energy_above_hull_meV_per_atom": 62, "band_gap_eV": 3.64, "band_gap_with_spin_orbit_eV": 3.57, "magnetic_order": "none"}, "notes_on_the_results": {"notes": ["With 2% less and more volume (steps of 0.02 in ln V), and the shape and atoms relaxed, the pressure changes by +3.21 and −2.92 GPa, which is a bulk modulus of 153 GPa. Each 1% of volume changes a by 0.37%, b by 0.21% and c by 0.41%, and the angles too.", "The r²SCAN gap changes by +34 meV when squeezed and by −37 meV when stretched, so dE/d ln V is −1.76 eV and dE/dP is 11.5 meV per GPa.", "The least direct gap changes by +21 meV when squeezed and by −22 meV when stretched, so its dE/d ln V is −1.08 eV and its dE/dP is 7.1 meV per GPa.", "The remaining notes are on the crystal's structure and ground state.", "Another structure of this formula, one from Alexandria in space group R-3, lies 29 meV per atom below the crystal."]}, "run_times": {"this_property": ["r²SCAN relaxation in a fixed cell, 9 runs (20 atoms, 200 k-points): from 10 s (1 step) to 29 s (4 steps) on 16 vCPUs, summing to 2.8 min.", "r²SCAN single point with band energies, 3 runs (20 atoms): from 7 s (54 k-points, bands at 54 k-points) to 9 s (60 k-points, bands at 54 k-points) on 16 vCPUs (AMD EPYC), summing to 24 s.", "Together these used 51 vCPU-minutes."]}}